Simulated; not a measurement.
{"formula": "Cu2CdSiSe3S", "space_group": "Cm", "property": "point defect", "of": {"defect": "N on S's site"}, "method": {"name": "r²SCAN supercell at one k-point, searched from several starting structures in PBEsol, corrected for its size, and set against HSE06's band edges", "program": "VASP 6.6.1, with our DFT code for the band edges and the permittivity, and pydefect 0.10.1 for the correction", "known_error": "Twenty-four acceptors' levels were 0.26 eV from measured ones on average, and mostly too deep; formation energies were 0.5 eV off for Schottky and Frenkel pairs, nearly all in halides, and a like calculation of neutral oxygen vacancies was 0.8 eV off."}, "notes": ["Charges from +1 to −1 were calculated, in a supercell of 48 atoms whose images lie 10.4 Å apart. There, at one mean-value k-point, away from Γ, VASP relaxed eleven defect structures with PBEsol, and then, with r²SCAN, the best at each charge that the defect held. A relaxation stops, often at its first step in the second functional, once it is predicted to gain under 4 meV more in the first or 8 meV in the second, and that gain is counted. One that runs out of steps may have up to 50 meV left. The size correction (after Kumagai and Oba) uses a static permittivity of 10.1 to 11.2 by axis.", "N₂ is taken as no richer than at 1000 K and 1 bar, and all else is at 0 K.", "The remaining notes are on the crystal's structure and ground state.", "r²SCAN puts Cu's and Ag's filled d levels too high, so such a compound's gap is typically 0.6 to 1.1 eV too narrow, and can close."], "caution": "Some of these results are doubtful; see the notes after them.", "structure": {"cell": {"a": 7.996, "b": 8.022, "c": 6.658, "beta": 126.3}, "sites": [["Cu", "4b", 0, 0.2357, 0], ["Cd", "2a", 0.4883, 0, 0.4791], ["Si", "2a", 0.9994, 0, 0.4806], ["Se", "2a", 0.6423, 0, 0.2172], ["Se", "4b", 0.1274, 0.2235, 0.7484], ["S", "2a", 0.0897, 0, 0.2321]], "relaxed_in": "r²SCAN", "starting_structure": "a calculated one from the Open Quantum Materials Database"}, "values": {"host_band_gap_eV": 1.67, "stable_charges": [0, -1], "transition_levels": [{"charges": "0/-1", "above_valence_band_eV": 0.09, "below_conduction_band_eV": 1.58, "kind": "probably a shallow acceptor"}], "formation_energy_with_fermi_level_at_valence_band_top_eV": {"0": 3.33, "-1": 3.42}, "formation_energy_with_fermi_level_in_mid_gap_eV": 2.59, "growth_for_these_energies": {"favours_the_defect": "most", "chemical_potentials_from_elements_at_0_K_eV": {"N": -1.98, "S": -0.99}, "in_equilibrium_with": ["the phases into which the crystal would decompose, in its place", "solid CdSe from the Materials Project", "solid Cu₄Si from our own calculations", "solid Cd₄SiSe₆ from the Materials Project", "solid Cu₅Si₂S₇ (structure by analogy)", "solid Cu₂CdSiSe₄ from the Materials Project", "solid Si₃N₄ from the Materials Project"]}, "unpaired_electrons": {"0": 1, "-1": 0}}, "ground_state": {"method": "r²SCAN", "program": "our DFT code", "energy_above_hull_meV_per_atom": 7, "magnetic_order": "none"}, "notes_on_the_results": {"notes": ["Aligned by the mean electrostatic potential, HSE06's valence-band top lies 0.62 eV below r²SCAN's, and its conduction-band bottom 0.13 eV above r²SCAN's, whose gap is 0.92 eV with the supercell's settings. Unless it is said below, a deep level stays put while those edges move, so its depth changes by that edge's shift.", "At a charge of 0 the hole has a wide orbital made of the band's own states, so that hole's energy is counted from the valence-band top, and moves with it from r²SCAN to HSE06.", "At a charge of −1, it has 1 Si at 1.69 Å, 2 Cu at 1.96 Å and 1 Cd at 2.22 Å, where S had 1 Si at 2.16 Å, 2 Cu at 2.27 Å and 1 Cd at 2.58 Å. At a charge of 0, with one unpaired electron and 33% of the atoms' spin on two Cu, it has 1 Si at 1.70 Å, 2 Cu at 1.95 Å and 1 Cd at 2.24 Å, where S had 1 Si at 2.16 Å, 2 Cu at 2.27 Å and 1 Cd at 2.58 Å.", "These energies put the crystal 7 meV per atom above its competing phases of other formulas, which is within the functional's error, so it is taken as level with them, which narrows the chemical potentials' range or fixes them.", "These numbers aren't settled, and are only for information. With the Fermi level at the valence-band top, the formation energy came out at 8.01 eV at a charge of +1.", "The level (0/−1) is probably shallow, since nearly all of its depth is the correction for the cell's size. Only the nearest neighbours are listed, so longer bonds may be left out."]}, "run_times": {"this_property": ["Our DFT code, r²SCAN single point (8 atoms, 60 k-points): 9 s on 4 vCPUs (AMD EPYC).", "Our DFT code, HSE06 single point with band energies (8 atoms, 100 k-points, bands at 2 k-points): 2.0 min on 16 vCPUs (Intel Xeon).", "Our DFT code, r²SCAN single point with band energies (8 atoms, 5×5×5 k-mesh, bands at 4 k-points): 28 s on 4 vCPUs (Intel Xeon).", "Our DFT code, r²SCAN DFPT Γ-point phonons, permittivity and Born charges with their ground state (8 atoms, 128 k-points, 432-point k-mesh for the density and further k-points of its own for the field's response): 2.2 min on 16 vCPUs (AMD EPYC).", "pydefect, finite-size charge corrections, 10 runs: 2 to 4 s each on 4 vCPUs (Intel Xeon), summing to 33 s.", "Its runs, timed or not, include those on the perfect crystal, and any on an element, but not those behind its hull of competing phases."]}}